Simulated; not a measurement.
{"formula": "NaAsTeO6", "space_group": "P-31c", "property": "band gap", "method": {"name": "HSE06, without phonons or spin–orbit coupling, but for the values that name the coupling", "program": "dft", "known_error": "In our tests on crystals other than halides to which it gave 4 to 6 eV, HSE06 missed 14 measured band gaps by 0.4 eV on average, nearly always too narrow, and 28 edges of absorption by as much, either way."}, "notes": ["HSE06's band edges were sought on its k-mesh, at points where the ground state's bands lie at or near their edges, and where its own levels pointed to a narrower gap. So a place that symmetry doesn't fix is usually taken from those bands, and is only rough.", "The change that spin–orbit coupling makes to the gap is from HSE06 made self-consistent with it.", "Coordinates of k are in the reciprocal axes of the conventional cell."], "values": {"band_gap_eV": 4.76, "gap_type": "indirect", "valence_top_at": "near k = (0.64, −0.32, 0.49)", "conduction_bottom_at": "Γ", "least_direct_gap_eV": 4.97, "least_direct_gap_at": "Γ", "band_gap_with_spin_orbit_eV": 4.77, "least_direct_gap_with_spin_orbit_eV": 4.96}, "structure": {"cell": {"a": 4.995, "c": 10.331}, "sites": [["Na", "2b", 0, 0, 0], ["As", "2c", "1/3", "2/3", 0.25], ["Te", "2d", "2/3", "1/3", 0.25], ["O", "12i", 0.0134, 0.3827, 0.148]], "relaxed_in": "r²SCAN", "starting_structure": "a calculated one from the Alexandria database"}, "ground_state": {"method": "r²SCAN", "program": "dft", "energy_above_hull_meV_per_atom": 0, "band_gap_eV": 3.58, "band_gap_with_spin_orbit_eV": 3.59, "magnetic_order": "none"}, "run_times": {"this_property": ["HSE06 single point with band energies (18 atoms, 32 k-points, bands at 1 k-point): 10 s on 16 vCPUs (AMD EPYC).", "HSE06+SOC single point with band energies (18 atoms, 32 k-points, bands at 1 k-point): 65 s on 32 vCPUs (Intel Xeon).", "Together these used 37 vCPU-minutes."]}}